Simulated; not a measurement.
{"formula": "Y2Zn5Al3", "space_group": "P-4m2", "property": "relaxed structure and formation energy", "method": {"name": "r²SCAN", "program": "dft", "known_error": "On alloys and other crystals with few anions or none in our tests, it missed measured formation enthalpies by 0.05 eV per atom and volumes by 1.5% on average. Its competing phases and elements may have used any of our builds. Put on one zero, their energies agreed within 0.13 meV per atom in nine of ten, but about one magnetic run in fifty ended in another state."}, "notes": ["A learned potential took the relaxation's first steps, and DFT finished it. No distortion of lower symmetry was looked for, except any that an order of spins or orbitals brings, so the crystal may be unstable against one.", "The hull is built from a list of measured and predicted phases of these elements, in the same method. Most of those were relaxed by a learned potential and then loosely by DFT, which in a few left the potential's cell as it was.", "In our tests the cohesive energies of 22 transition metals missed by 0.4 eV per atom on average, and a compound carries its elements' errors in proportion.", "The states at the Fermi level are averaged over about 0.1 eV.", "A label such as Zn1 counts that element's sites, in the structure's order.", "The formation energy is relative to hcp Y (ferromagnetic in r²SCAN, unlike the real metal; the moments lower that metal by about 40 meV per Y atom), hcp Zn and fcc Al."], "values": {"formation_energy_eV_per_atom": -0.377, "energy_above_hull_meV_per_atom": 66, "cohesive_energy_eV_per_atom": 3.01, "band_gap_eV": 0.0, "states_at_fermi_level_per_eV_per_atom": 0.32, "unenhanced_sommerfeld_coefficient_mJ_per_K2_per_mol_of_atoms": 0.75, "density_g_per_cm3": 5.32, "volume_Å3_per_atom": 18.29, "magnetic_order": "none", "dimensions_of_bonding": 3, "is_polar": false, "nearest_neighbours_Å": {"Zn–Al": 2.4, "Zn–Zn": 2.47, "Al–Al": 2.59, "Y–Al": 3.16}, "neighbours": {"Y": "6 Al (4 at 3.16 and 2 at 3.41 Å) and 10 Zn (4 at 3.19, 4 at 3.32 and 2 at 3.41 Å)", "Zn1 and Zn2": "8 Zn (4 at 2.47 and 4 at 2.94 Å) and 4 Y at 3.32 Å [distorted cuboctahedron]", "Zn3": "8 Al (4 at 2.59 and 4 at 2.94 Å) and 4 Y at 3.41 Å [distorted cuboctahedron]", "Zn4": "1 Al at 2.40 Å, 4 Zn at 2.47 Å and 4 Y at 3.19 Å", "Al1": "4 Al at 2.59 Å, 4 Zn at 2.94 Å and 4 Y at 3.41 Å [distorted cuboctahedron]", "Al2": "3 Zn (1 at 2.40 and 2 at 2.59 Å), 2 Al at 2.59 Å and 4 Y at 3.16 Å"}, "lowest_mixture_of_other_formulas": [{"formula": "YZn2Al2", "space_group": "I4/mmm", "share_of_atoms": 0.75, "formation_energy_eV_per_atom": -0.467, "structure_is_by_analogy": true}, {"formula": "Y3Zn11", "space_group": "Immm", "share_of_atoms": 0.175, "formation_energy_eV_per_atom": -0.381, "structure_is_from": "the Materials Project"}, {"formula": "YZn5", "space_group": "P6/mmm", "share_of_atoms": 0.075, "formation_energy_eV_per_atom": -0.345, "structure_is_from": "the Materials Project"}], "energy_above_that_mixture_meV_per_atom": 66}, "structure": {"cell": {"a": 4.156, "c": 10.585}, "sites": [["Y", "2g", 0, 0.5, 0.2444], ["Zn", "1a", 0, 0, 0], ["Zn", "1b", 0.5, 0.5, 0], ["Zn", "1c", 0.5, 0.5, 0.5], ["Zn", "2g", 0, 0.5, 0.8731], ["Al", "1d", 0, 0, 0.5], ["Al", "2g", 0, 0.5, 0.6465]], "relaxed_in": "r²SCAN", "before_relaxation": {"source": "a calculated one from the Alexandria database", "space_group": "P-4m2", "cell": {"a": 4.189, "c": 10.68}, "sites": [["Y", "2g", 0, 0.5, 0.2482], ["Zn", "1a", 0, 0, 0], ["Zn", "1b", 0.5, 0.5, 0], ["Zn", "1c", 0.5, 0.5, 0.5], ["Zn", "2g", 0, 0.5, 0.8706], ["Al", "1d", 0, 0, 0.5], ["Al", "2g", 0, 0.5, 0.6447]]}}, "notes_on_the_results": {"notes": ["Another structure of this formula, one from Alexandria in space group Ibam, lies 38 meV per atom below the crystal. That structure has a formation energy of −0.415 eV per atom and 18.1 Å³ per atom, and is listed with 20 atoms in its primitive cell. On its own mesh of k-points, that structure's gap is zero in r²SCAN.", "No lower state came from starting with parallel or opposed spins."]}, "run_times": {"relaxation_and_ground_state": ["The learned potential PET-MAD, first guess at the structure, which DFT may not use (10 atoms): 14 s on 4 vCPUs (AMD EPYC).", "r²SCAN single point, 8 runs (10 atoms): from 8 s (216 k-points, light settings) to 34 s (196 k-points, spin-polarised, light settings) on 4 vCPUs (Intel Xeon), summing to 2.5 min.", "r²SCAN single point, 4 runs (20 atoms, spin-polarised, light settings): from 14 s (98 k-points) to 24 s (108 k-points) on 16 vCPUs (Intel Xeon), summing to 72 s.", "r²SCAN relaxation (10 atoms, 200 k-points, 6 steps): 41 s on 4 vCPUs (Intel Xeon).", "r²SCAN relaxation (10 atoms, 486 k-points, 6 steps): 17 s on 16 vCPUs (Intel Xeon).", "r²SCAN single point with band energies (10 atoms, 256 k-points, bands at 126 k-points): 9 s on 16 vCPUs (Intel Xeon).", "Together these used 40 vCPU-minutes."]}}